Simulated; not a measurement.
{"formula": "Sr3Ga2P4", "space_group": "C2/c", "property": "point defect", "of": {"defect": "Ga on Sr's site", "site": ["Sr", "8f", 0.1235, 0.3712, 0.5393]}, "method": {"name": "r²SCAN supercell at one k-point, searched from several starting structures in PBEsol, corrected for its size, and set against HSE06's band edges", "program": "VASP 6.6.1, with our DFT code for the band edges and the permittivity, and pydefect 0.10.1 for the correction", "known_error": "This sort of defect wasn't checked systematically, but donors' levels deeper than 0.1 eV were 0.4 eV from measured ones on average, and anion vacancies' 0.6 eV; formation energies were 0.5 eV off for Schottky and Frenkel pairs, nearly all in halides, and a like calculation of neutral oxygen vacancies was 0.8 eV off."}, "notes": ["The remaining notes are on the crystal's structure and ground state.", "The gap in r²SCAN is typically 20 to 30% too narrow, by our tests."], "caution": "Some of these results are doubtful; see the notes after them.", "structure": {"cell": {"a": 13.201, "b": 10.219, "c": 6.661, "beta": 90.41}, "sites": [["Sr", "4e", 0, 0.1003, 0.25], ["Sr", "8f", 0.1235, 0.3712, 0.5393], ["Ga", "8f", 0.2037, 0.1205, 0.9174], ["P", "8f", 0.1194, 0.3231, 0.0224], ["P", "8f", 0.1581, 0.0817, 0.5757]], "relaxed_in": "r²SCAN", "starting_structure": "a calculated one from the Materials Project"}, "values": {"host_band_gap_eV": 1.77, "stable_charges": [1, -1], "further_charges_may_be_stable": true, "transition_levels": [{"charges": "+1/-1", "above_valence_band_eV": 0.53, "below_conduction_band_eV": 1.24}], "formation_energy_with_fermi_level_at_valence_band_top_eV": {"+1": 1.08, "0": 1.68, "-1": 2.14, "-2": 4.21, "-3": 6.4}, "formation_energy_with_fermi_level_in_mid_gap_eV": 1.26, "growth_for_these_energies": {"favours_the_defect": "most", "chemical_potentials_from_elements_at_0_K_eV": {"Ga": -0.23, "Sr": -1.91}, "in_equilibrium_with": ["solid GaP from the Materials Project", "solid SrGa₂P₂ (structure by analogy)"]}, "opposite_growth": {"chemical_potentials_from_elements_at_0_K_eV": {"Ga": -0.72, "Sr": -2.08}, "in_equilibrium_with": ["solid Sr₃GaP₃", "solid Sr₃P₄ from the Materials Project"], "adds_to_formation_energy_eV": 0.33}, "capture_of_a_carrier": {"charge_before": 1, "captures": "electron", "zero_phonon_line_eV": 1.17, "relaxation_energy_eV": 0.65, "mean_phonon_energy_meV": 19, "huang_rhys_factor": 33.7, "classical_barrier_to_nonradiative_capture_eV": 0.1, "emission_peak_if_radiative_eV": 0.52, "emission_width_at_300_K_eV": 0.44}}, "ground_state": {"method": "r²SCAN", "program": "our DFT code", "energy_above_hull_meV_per_atom": 0, "magnetic_order": "none"}, "notes_on_the_results": {"notes": ["Charges from +1 to −3 were calculated, in a supercell of 54 atoms whose images lie 10.2 Å apart. There, at one mean-value k-point, away from Γ, VASP relaxed 21 defect structures with PBEsol, and then, with r²SCAN, the best at each charge that the defect held. A relaxation stops, often at its first step in the second functional, once it is predicted to gain under 4 meV more in the first or 8 meV in the second, and that gain is counted. One that runs out of steps may have up to 50 meV left. The size correction (after Kumagai and Oba) uses a static permittivity of 14.8 to 18.5 by axis. Of two sites it is on the one that is lowest at a charge of +1, by 0.02 eV in PBEsol. Its other charges were started only there, and on another site its levels may differ.", "Aligned by the mean electrostatic potential, HSE06's valence-band top lies 0.24 eV below r²SCAN's, and its conduction-band bottom 0.11 eV above r²SCAN's, whose gap is 1.42 eV with the supercell's settings. Unless it is said below, a deep level stays put while those edges move, so its depth changes by that edge's shift.", "The level (+1/−1) takes more than one electron at once, but there the charge 0 lies 0.07 eV higher, so near that a negative U isn't shown.", "At a charge of +1, it has 3 P at 2.34 to 2.39 Å and 1 Ga at 3.51 Å, where Sr had 6 P at 3.00 to 3.48 Å and 1 Ga at 3.43 Å (of which 3 P are now 4.08 to 4.30 Å away), and lies 1.2 Å off the site. At a charge of −1, it has 3 P at 2.64 to 3.30 Å and 1 Ga at 3.38 Å, where Sr had 6 P at 3.00 to 3.48 Å and 1 Ga at 3.43 Å (of which 3 P are now 3.38 to 3.69 Å away), and lies 0.4 Å off the site.", "At a charge of +1 the defect can capture an electron from the conduction-band bottom, which frees 1.17 eV. The atoms then move, by 5.2 amu^½ Å in mass-weighted distance, and give 0.65 eV to phonons, so the emission peaks at 0.52 eV. Of that relaxation, 0.09 eV is the correction for the cell's size, mostly for the ions' polarisation beyond it. The motion and its forces are only those within the cell. By the forces that set off that motion, the phonons' mean energy is 19 meV, and so the Huang–Rhys factor is 34. That makes the band 0.26 eV wide at half its height in the cold, and 0.44 eV at 300 K. The two states' parabolas cross 0.10 eV up, which is the classical barrier to capture without light. Any error in HSE06's gap passes into these energies. This capture is at the level (+1/0), 0.60 eV above the valence-band top and 1.17 eV below the conduction-band bottom. That isn't among the levels above, since the state at a charge of 0 misses being stable by 0.07 eV where it comes nearest. In that state, with one unpaired electron and 56% of the atoms' spin on one Ga and one P, it has 3 P at 2.50 to 2.65 Å and 1 Ga at 3.45 Å, where Sr had 6 P at 3.00 to 3.48 Å and 1 Ga at 3.43 Å (of which 3 P are now 3.71 to 4.05 Å away), and lies 0.7 Å off the site. Stiff modes rule the phonons' mean energy, so the Huang–Rhys factor is a lower bound. In our tests in GaN, this method's emission peaks were 0.15 to 0.9 eV too low.", "At a charge of −2 and −3, where it isn't stable, the last carriers may be the band's own, which only so small a cell holds near the defect. Only the nearest neighbours are listed, so longer bonds may be left out.", "The remaining notes are on the crystal's structure and ground state.", "Learned potentials relaxed some other structures of this formula and put them higher, and DFT didn't calculate them, so one may still be lower."]}, "run_times": {"this_property": ["Our DFT code, r²SCAN single point (18 atoms, 24 k-points): 11 s on 4 vCPUs (AMD EPYC).", "Our DFT code, HSE06 single point with band energies (18 atoms, 36 k-points, bands at 4 k-points): 2.8 min on 32 vCPUs (AMD EPYC).", "Our DFT code, r²SCAN single point with band energies (18 atoms, 50 k-points, bands at 4 k-points): 15 s on 4 vCPUs (AMD EPYC).", "Our DFT code, r²SCAN DFPT Γ-point phonons, permittivity and Born charges with their ground state (18 atoms, 32 k-points, further k-points of its own for the field's response): 2.4 min on 16 vCPUs (AMD EPYC).", "pydefect, finite-size charge corrections, 25 runs: 2 to 3 s each on 4 vCPUs (AMD EPYC), summing to 70 s.", "Its runs, timed or not, include those on the perfect crystal, and any on an element, but not those behind its hull of competing phases."]}}